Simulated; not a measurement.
{"formula": "GeTe", "space_group": "R3m", "property": "point defect", "of": {"defect": "Al on Ge's site"}, "method": {"name": "DD-RSH-CAM supercell at one k-point, with the atoms relaxed from where r²SCAN+rVV10 left them after a search in PBEsol, and corrected for its size, with r²SCAN+rVV10's changes of energy in a larger supercell of 100 atoms", "program": "VASP 6.6.1, with our DFT code for the band gap and the permittivities, our DFT code for the step to the valence-band top and the gap's change on relaxing, and pydefect 0.10.1 for the correction", "known_error": "Seventeen donors' levels were 0.19 eV from measured ones on average, but the six deeper than 0.1 eV were 0.4 off and the worst 1.7; those tests had no larger supercell and no relaxation in the hybrid. Any check of this hybrid's levels against measurement, here or in the notes, used r²SCAN's step from the supercell's highest filled level to the valence-band top. None was repeated with the hybrid's own step, which is used here. That step is calculated in our DFT code, and is taken to be the same in VASP. VASP's relaxation of the perfect crystal in the hybrid isn't borne out by our DFT code, in which it raises the energy by 0.4 meV per atom, so its effect on the band edges is unsure."}, "notes": ["Charges from +1 to −1 were calculated, in a supercell of 50 atoms whose images lie 10.8 Å apart. There, at one mean-value k-point, away from Γ, VASP relaxed 16 defect structures with PBEsol, and then, with r²SCAN+rVV10, the best at each charge that the defect held. A relaxation stops, often at its first step in the second functional, once it is predicted to gain under 4 meV more in the first or 8 meV in the second, and that gain is counted. One that runs out of steps may have up to 50 meV left. The size correction (after Kumagai and Oba) uses a static permittivity of 39 to 104 by axis.", "Only the nearest neighbours are listed, so longer bonds may be left out.", "The remaining notes are on the crystal's structure and ground state.", "A real form can lie above another if it is made at high pressure or temperature. DFT can also misrank two forms, as r²SCAN puts rutile above anatase, and hcp Co above bcc.", "Without spin–orbit coupling, a narrow gap in r²SCAN+rVV10 of a compound of Sb, Te, Hg or Tl can be too wide as well as too narrow."], "caution": "Some of these results are doubtful; see the notes after them.", "structure": {"cell": {"a": 4.172, "c": 10.81}, "sites": [["Ge", "3a", 0, 0, 0], ["Te", "3a", 0, 0, 0.4677]], "relaxed_in": "r²SCAN+rVV10", "starting_structure": "a calculated one from the Materials Project"}, "values": {"host_band_gap_eV": 0.56, "stable_charges": [1, 0, -1], "transition_levels": [{"charges": "+1/0", "above_valence_band_eV": 0.13, "below_conduction_band_eV": 0.43}, {"charges": "0/-1", "above_valence_band_eV": 0.25, "below_conduction_band_eV": 0.32}], "capture_of_a_carrier": {"charge_before": 0, "captures": "electron", "zero_phonon_line_eV": 0.32, "relaxation_energy_eV": 0.08, "mean_phonon_energy_meV": null, "huang_rhys_factor": null, "classical_barrier_to_nonradiative_capture_eV": null, "emission_peak_if_radiative_eV": 0.23, "emission_width_at_300_K_eV": 0.16}}, "ground_state": {"method": "r²SCAN+rVV10", "program": "our DFT code", "energy_above_hull_meV_per_atom": 24, "magnetic_order": "none"}, "notes_on_the_results": {"notes": ["VASP then relaxed the perfect cell and three of the defect's structures in DD-RSH-CAM, on the same lattice but without dispersion forces. The perfect cell's atoms moved by up to 0.01 Å, which gained 0.01 eV, and the defect's structures were given the same moves beforehand. The valence-band top is the perfect cell's highest level, moved by DD-RSH-CAM's own step from its k-point to the true top, and the gap of 0.6 eV is DD-RSH-CAM's by our DFT code. These values leave out spin–orbit coupling, which narrows the ground state's gap by 0.08 eV. The step from the perfect cell's highest filled level to the valence-band top is 0.46 eV, by two DD-RSH-CAM runs in our DFT code: the relaxed perfect supercell at its one k-point, and the crystal's own cell on a k-mesh, with its atoms given that part of the supercell's moves which keeps the crystal's symmetry. Having only one k-point shifts that level, usually downwards through the exact exchange, and counting the step from it cancels that error. DD-RSH-CAM's share of exact exchange falls from 100% at short range to 3% at long range, which is the inverse of the crystal's electronic permittivity, and is half way between at 0.4 Å.", "With r²SCAN+rVV10, VASP also relaxed the states that are stable or nearly so in a larger supercell, of 100 atoms whose images lie 14.0 Å apart, and corrected them likewise. That changed their energies by −0.02 eV at +1, −0.03 eV at 0 and +0.03 eV at −1. DD-RSH-CAM wasn't run in that cell, and its energies at those charges are given the same changes.", "As the Fermi level rises through the gap, the defect's charge goes from +1 to 0, then −1. (+1/0) lies 0.13 eV above the valence-band top and 0.43 eV below the conduction-band bottom. (0/−1) lies 0.25 eV above the valence-band top and 0.32 eV below the conduction-band bottom.", "Counting from the valence-band top, the study from r²SCAN+rVV10's energies, in HSE06's gap of 0.7 eV, has (+1/0) at 0.18 eV; (0/−1) at 0.38 eV. That puts (+1/0) 0.55 eV and (0/−1) 0.35 eV below HSE06's conduction-band bottom.", "At a charge of −1, it has 6 Te at 2.86 to 3.11 Å, where Ge had 6 Te at 2.81 to 3.24 Å. At a charge of 0, with one unpaired electron and 31% of the atoms' spin on one Al and one Te, it has 6 Te at 2.79 to 3.10 Å, where Ge had 6 Te at 2.81 to 3.24 Å. At a charge of +1, it has 6 Te at 2.76 to 3.18 Å, where Ge had 6 Te at 2.81 to 3.24 Å.", "The defect's own relaxation in DD-RSH-CAM gained 0.02 eV at +1, 0.00 eV at 0 and 0.00 eV at −1.", "At a charge of 0 the defect can capture an electron from the conduction-band bottom, which frees 0.32 eV. The atoms then move, by 1.9 amu^½ Å in mass-weighted distance, and give 0.08 eV to phonons, so the emission peaks at 0.23 eV. They relax too little within the cell for the phonons' energy to be told from noise, but by a classical estimate the band is 0.16 eV wide at half its height at 300 K. As it came, that energy is 19 meV, for a Huang–Rhys factor of 4.6, which is only for information. The two states' parabolas cross 0.16 eV up, which is the classical barrier to capture without light. Any error in DD-RSH-CAM's gap passes into these energies. With so little relaxation the barrier can't be told from noise either. This hybrid's light wasn't checked against measurement.", "The charge 0 is stable by only 0.06 eV, which is within this method's error, so it may not be stable at all.", "The remaining notes are on the crystal's structure and ground state.", "The crystal lies 24 meV per atom above another structure of this formula, one from Alexandria in space group R-3m, whose strongest bonds, judged by their lengths, form layers."]}, "run_times": {"this_property": ["Our DFT code, r²SCAN DFPT permittivity and Born charges with their ground state (2 atoms, 9×9×9 k-mesh, 18×18×18 k-mesh for the density and further k-points of its own for the field's response): 2.1 min on 4 vCPUs (Intel Xeon 6975P-C).", "Our DFT code, RPA@r²SCAN dielectric matrix at one q-point with its ground state (2 atoms, 2×2×2 k-mesh, 488 empty bands, 150 eV screening cutoff): 3 s on 4 vCPUs (AMD EPYC).", "Our DFT code, DD-RSH-CAM single point (2 atoms, 7×7×7 k-mesh): 14 s on 16 vCPUs (AMD EPYC).", "Our DFT code, DD-RSH-CAM's screened stand-in single point with band energies (2 atoms, 7×7×7 k-mesh, bands at 8 k-points): 44 s on 16 vCPUs (AMD EPYC).", "Our DFT code, r²SCAN single point, 2 runs (2 atoms): 4 s (9×9×9 k-mesh) and 7 s (196 k-points) on 4 vCPUs (Intel Xeon).", "Our DFT code, r²SCAN single point with band energies, 4 runs (2 atoms): from 4 s (432 k-points, bands at 45 k-points) to 12 s (432 k-points, bands at 249 k-points) on 4 vCPUs, summing to 24 s.", "Our DFT code, HSE06 single point with band energies (2 atoms, 7×7×7 k-mesh, bands at 8 k-points): 24 s on 16 vCPUs (AMD EPYC).", "Our DFT code, r²SCAN DFPT Γ-point phonons, permittivity and Born charges with their ground state (2 atoms, 9×9×9 k-mesh, 18×18×18 k-mesh for the density and further k-points of its own for the field's response): 2.0 min on 4 vCPUs (AMD EPYC).", "pydefect, finite-size charge corrections, 21 runs: 2 to 3 s each on 4 vCPUs, summing to 45 s.", "Our DFT code, DD-RSH-CAM single point of the perfect supercell for the step to the valence-band top (50 atoms, 1 k-point): 32 s on 16 vCPUs (Intel Xeon).", "Our DFT code, DD-RSH-CAM single point with band edges, on the relaxed atoms, for the step to the valence-band top (2 atoms, 448 k-points): 25 s on 16 vCPUs (Intel Xeon).", "Our DFT code, DD-RSH-CAM single point with band edges for the step to the valence-band top (2 atoms, 448 k-points): 35 s on 16 vCPUs (Intel Xeon).", "Its runs, timed or not, include those on the perfect crystal, and the semilocal search for the defect's structures."]}}